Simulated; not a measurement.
{"material": "amorphous Zr₃₆Ti₃₄Al₃₀ oxide", "family": "amorphous high-κ oxides", "design": {"base": "Zr", "second": "Ti", "second_percent": 34, "third": "Al", "third_percent": 30, "fourth": null, "fourth_percent": 0, "nitrogen": 0}, "nominal_atomic_percent": {"Al": 10.53, "O": 64.91, "Ti": 11.93, "Zr": 12.63}, "method": "One cell of this glass, which learned potentials quenched from the melt and DFT then relaxed. One cell's values scatter about the glass's. Springs kept the hot anions from pairing. So fast a quench leaves more disorder than a real glass has, and the composition may really crystallise or unmix. VASP then calculated the cells in r²SCAN+rVV10 at one k-point, without spin. A cell counts as relaxed if no force is over 0.15 eV/Å. A learned potential proposes how the ions follow a strain or a field, and directions in which it slides are pinned. That can leave one cell's modulus a fifth too high. The moduli are Voigt's averages, an upper bound. Neighbours are counted within 1.32 times the cation's usual distance to its three nearest anions, and their means are over the cations. The mean bond length averages each kind of bond's median. The formation energy is from the elements' crystals and molecules, whose runs had their own cutoff and k-meshes, with no correction. The electrons' responses are plain r²SCAN's. The spectrum is of independent electrons on a finer mesh, with the empty bands raised by HSE06's shift. Tauc's line is fitted where α is 30,000 to 200,000 per cm, and no gap is given where it ends well below the cells' lowest transitions. The index is at 633 nm, from ε∞ in a finite field, with that spectrum's dispersion.", "check_against_measurements": {"summary": "Against measurements on dense films and bulk glasses of oxides and oxynitrides, this method's mean error, and its root-mean-square error in a change, were: density 1% low and 5% (45 cases); Young's modulus 18% low and 21% (29 cases); index 1% high and 3% (34 cases); dielectric constant κ 3% low and 37% (76 cases); Tauc gap 13% low and 23% (31 cases, and 1 with no value). Over amorphous materials of all sorts, they were 1% high and 2% for 50 bond lengths, and 1% high and 13% for 53 coordination numbers. No formation energy or thermal conductivity was compared.", "properties": {"density": {"bar": "met", "least_change_taken_as_resolved": "12%"}, "Young's modulus": {"bar": "missed, with an error in a change of 21% (23% among films), against a bar of 11% and 64% for predicting no change", "least_change_taken_as_resolved": "26%"}, "refractive index": {"bar": "missed, with an error in a change of 4.1% among films, against a bar of 3.5% and 19% for predicting no change", "least_change_taken_as_resolved": "7%"}, "dielectric constant κ": {"bar": "missed, with an error in a change of 37% (45% among films), against a bar of 15% and 90% for predicting no change", "least_change_taken_as_resolved": "57%"}, "Tauc gap": {"bar": "missed, with an error in a change of 23%, against a bar of 9% and 39% for predicting no change", "least_change_taken_as_resolved": "26%"}, "mean bond length": {"bar": "missed, with an error in a change of 2.7% among films, against a bar of 2% and 22% for predicting no change", "least_change_taken_as_resolved": "4%"}, "mean coordination number": {"bar": "missed, with an error in a change of 13% (15% among films), against a bar of 10% and 69% for predicting no change", "least_change_taken_as_resolved": "17%"}}}, "known_limit": "In the comparison with measurements, five of nine films with much La or Zr had a calculated κ of 1.6 to 1.8 times the measured one, though two of LaLuO₃ had a third too little. So a rise in κ that comes from adding either may not be real.", "atoms_in_the_cell": {"Al": 10, "O": 65, "Ti": 12, "Zr": 13}, "density_g_per_cm3": 4.379, "youngs_modulus_gpa": 130.788, "mean_coordination": 5.829, "mean_bond_length_angstrom": 1.995, "formation_energy_ev_per_atom": -3.428, "static_dielectric_constant": 20.93, "refractive_index": 2.127, "tauc_gap_ev": 4.523, "bulk_modulus_gpa": 135.576, "shear_modulus_gpa": 48.83, "electronic_dielectric_constant": 4.349, "hse06_gap_between_levels_at_gamma_ev": 4.495, "failures": [], "structure_from_the_learned_potential": {"cubic_cell_side_angstrom": 10.519, "positions_angstrom": {"Al": [[8.208, 3.221, 8.72], [1.758, 8.699, 2.641], [5.994, 9.975, 5.38], [3.892, 10.326, 3.644], [7.962, 7.496, 5.601], [2.714, 2.382, 2.436], [5.865, 7.759, 8.002], [0.734, 2.437, 0.535], [1.803, 5.421, 1.833], [8.701, 0.329, 10.51]], "O": [[7.169, 0.767, 6.072], [5.925, 5.346, 5.05], [8.725, 7.553, 2.336], [8.821, 6.21, 10.438], [2.076, 10.104, 3.751], [2.557, 7.08, 2.529], [1.569, 1.069, 5.931], [2.749, 2.833, 4.477], [0.545, 4.176, 0.874], [3.492, 9.301, 1.759], [4.107, 1.334, 2.716], [4.595, 3.39, 6.136], [7.114, 6.686, 6.878], [6.488, 2.923, 8.29], [0.722, 9.144, 1.29], [2.493, 2.195, 0.616], [5.073, 6.091, 7.952], [2.22, 7.822, 9.961], [8.666, 6.205, 4.58], [4.57, 8.369, 9.195], [5.968, 2.507, 0.945], [6.097, 8.336, 1.909], [9.151, 2.303, 7.579], [7.113, 5.216, 1.702], [0.848, 2.521, 9.265], [2.488, 4.68, 8.432], [5.571, 3.515, 3.163], [9.078, 3.957, 2.661], [8.653, 3.368, 10.398], [6.016, 0.032, 3.558], [7.209, 7.803, 9.201], [9.488, 10.403, 3.613], [8.888, 8.366, 6.908], [4.447, 8.66, 4.203], [2.616, 7.048, 7.562], [9.654, 0.03, 8.917], [0.945, 2.284, 2.699], [7.313, 0.746, 9.442], [2.981, 5.309, 0.448], [9.695, 0.341, 6.297], [4.51, 3.518, 9.814], [5.325, 6.183, 0.105], [0.428, 8.123, 3.901], [0.147, 6.38, 7.389], [7.561, 2.252, 3.788], [8.05, 4.862, 8.194], [8.491, 9.188, 0.661], [0.801, 5.093, 3.617], [10.122, 7.98, 9.397], [7.683, 0.778, 1.746], [1.056, 9.046, 6.28], [1.847, 10.161, 8.787], [4.35, 0.457, 5.407], [3.131, 4.136, 2.478], [9.923, 2.413, 4.693], [9.988, 1.259, 0.819], [0.893, 3.863, 6.272], [0.226, 6.431, 1.614], [4.843, 5.963, 2.845], [4.491, 0.671, 9.709], [7.74, 3.761, 5.781], [2.74, 5.598, 5.413], [2.93, 1.986, 7.851], [7.258, 8.761, 4.666], [6.154, 9.23, 7.038]], "Ti": [[3.411, 1.891, 6.039], [1.704, 5.461, 6.916], [10.108, 6.645, 3.445], [8.48, 2.083, 5.828], [6.088, 1.701, 2.659], [0.585, 10.142, 5.034], [5.774, 1.871, 9.717], [4.396, 7.715, 2.695], [9.249, 4.664, 0.941], [0.926, 3.493, 4.53], [10.026, 8.0, 0.724], [2.804, 3.057, 9.316]], "Zr": [[9.389, 1.725, 2.761], [4.937, 4.506, 1.223], [0.618, 1.114, 7.839], [1.162, 8.258, 8.141], [4.094, 4.63, 4.417], [7.047, 7.062, 0.656], [6.213, 4.688, 7.008], [3.555, 6.384, 9.358], [3.322, 9.58, 10.171], [7.75, 9.43, 2.758], [7.361, 4.439, 3.789], [8.124, 10.147, 7.568], [8.794, 6.705, 8.32]]}}, "structure_relaxed_by_dft": {"cubic_cell_side_angstrom": 10.52, "positions_angstrom": {"Al": [[8.211, 3.219, 8.719], [1.764, 8.702, 2.665], [5.963, 9.941, 5.358], [3.905, 10.332, 3.607], [7.979, 7.507, 5.609], [2.704, 2.371, 2.415], [5.856, 7.762, 8.011], [0.728, 2.423, 0.502], [1.815, 5.424, 1.858], [8.701, 0.316, 10.5]], "O": [[7.137, 0.752, 6.052], [5.925, 5.342, 5.045], [8.746, 7.552, 2.341], [8.82, 6.197, 10.445], [2.089, 10.106, 3.765], [2.557, 7.086, 2.565], [1.54, 1.1, 5.904], [2.758, 2.827, 4.471], [0.56, 4.163, 0.862], [3.502, 9.305, 1.804], [4.113, 1.348, 2.696], [4.599, 3.385, 6.135], [7.128, 6.681, 6.874], [6.482, 2.944, 8.308], [0.729, 9.142, 1.31], [2.481, 2.171, 0.602], [5.07, 6.096, 7.947], [2.218, 7.842, 9.971], [8.674, 6.211, 4.584], [4.57, 8.381, 9.212], [5.986, 2.536, 0.941], [6.101, 8.317, 1.932], [9.113, 2.266, 7.574], [7.104, 5.233, 1.735], [0.848, 2.51, 9.235], [2.485, 4.684, 8.446], [5.571, 3.514, 3.172], [9.085, 3.947, 2.653], [8.672, 3.366, 10.393], [6.025, 0.04, 3.542], [7.204, 7.804, 9.201], [9.49, 10.415, 3.604], [8.892, 8.376, 6.923], [4.49, 8.682, 4.234], [2.607, 7.058, 7.567], [9.65, 10.519, 8.905], [0.944, 2.268, 2.697], [7.312, 0.747, 9.438], [2.993, 5.366, 0.48], [9.664, 0.346, 6.27], [4.478, 3.514, 9.824], [5.349, 6.167, 0.084], [0.428, 8.129, 3.915], [0.143, 6.379, 7.387], [7.564, 2.251, 3.789], [8.064, 4.856, 8.189], [8.488, 9.181, 0.666], [0.803, 5.074, 3.626], [10.126, 7.968, 9.42], [7.688, 0.781, 1.735], [1.032, 9.096, 6.307], [1.845, 10.176, 8.787], [4.35, 0.463, 5.382], [3.124, 4.126, 2.474], [9.914, 2.417, 4.69], [9.991, 1.244, 0.803], [0.903, 3.854, 6.292], [0.229, 6.413, 1.629], [4.831, 5.964, 2.857], [4.495, 0.679, 9.73], [7.751, 3.765, 5.78], [2.739, 5.596, 5.417], [2.955, 1.975, 7.823], [7.274, 8.758, 4.659], [6.145, 9.212, 7.023]], "Ti": [[3.418, 1.896, 6.016], [1.708, 5.473, 6.928], [10.123, 6.633, 3.466], [8.443, 2.067, 5.792], [6.096, 1.713, 2.65], [0.571, 10.163, 5.021], [5.772, 1.888, 9.724], [4.408, 7.716, 2.725], [9.277, 4.66, 0.938], [0.924, 3.464, 4.557], [10.037, 7.997, 0.743], [2.796, 3.031, 9.278]], "Zr": [[9.395, 1.738, 2.744], [4.928, 4.52, 1.225], [0.589, 1.101, 7.813], [1.149, 8.274, 8.15], [4.096, 4.62, 4.421], [7.054, 7.063, 0.657], [6.228, 4.696, 7.007], [3.561, 6.397, 9.364], [3.308, 9.598, 10.182], [7.752, 9.436, 2.755], [7.361, 4.453, 3.787], [8.097, 10.16, 7.557], [8.793, 6.705, 8.326]]}}, "run_times": ["melt and quench on the learned potential PET-MAD-S 1.6 (with VASP's single points, to correct its pressure), 6 runs (97 to 102 atoms): 6,316 to 7,103 s each on 4 vCPUs (AMD EPYC).", "r²SCAN+rVV10 relaxation in VASP, 6 runs (97 to 102 atoms): 809 to 8,563 s each on 16 vCPUs (AMD EPYC, Intel Xeon).", "r²SCAN response to a field in VASP, 4 runs (97 to 102 atoms): 1,272 to 2,049 s each on 16 vCPUs (AMD EPYC, Intel Xeon).", "r²SCAN+rVV10 force constants in VASP, 4 runs (97 to 102 atoms): 772 to 1,734 s each on 16 vCPUs (AMD EPYC, Intel Xeon).", "r²SCAN+rVV10 elastic constants in VASP, 6 runs (97 to 102 atoms): 920 to 2,873 s each on 16 vCPUs (AMD EPYC, Intel Xeon).", "HSE06 levels in VASP, 4 runs (97 to 102 atoms): 219 to 327 s each on 16 vCPUs (AMD EPYC, Intel Xeon).", "r²SCAN optical spectrum in VASP, 4 runs (97 to 102 atoms): 715 to 905 s each on 16 vCPUs (AMD EPYC)."]}